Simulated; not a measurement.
{"title": "K dissolved in Ta₂C", "series": ["Guests in Ta₂C, on the Ta site", "K in conducting carbides, on a metal's site"], "method": "Plane-wave PAW DFT in our DFT code, in a neutral periodic cell of the ideal crystal, of fixed size, at 0 K, with no zero-point energy or spin–orbit coupling. The learned potential PET-OMat-S 1.0 proposed starting structures, and gives none of the values. r²SCAN relaxed them with quicker settings: a 2×2×2 k-mesh, a smearing of 0.2 eV, coarser grids, larger cores for a host's late metals, and plane waves that fade out around 390 eV. r²SCAN's energies are single points at those structures, on a 6×6×6 mesh (interpolated from a coarser one) with that cutoff at 390 eV and a search for lower electronic and magnetic states, and are extrapolated from a smearing of 0.1 eV to none. PBEsol, RPBE and optB86b-vdW gave single points on the coarse mesh, with spin only where r²SCAN has moments and with those structures stretched to each one's own lattice, and take r²SCAN's correction for the mesh. Tantalum has 13 valence electrons.", "definitions": "A solution energy is that of putting one guest atom in the crystal, and is positive where that costs energy. The guest comes from body-centred cubic K. A removed host atom goes to a reservoir at either of two limits. Each is where the host meets that pure element (body-centred cubic Ta; diamond) or, if that comes first, where the other element's vacancies cost nothing. Each method has its own limits, which are named as in r²SCAN. These are outer bounds, which ignore antisites, the host's other compounds and any that the guest would form. A relaxation volume is by how much the defect would swell the crystal at a fixed shape (which the bulk modulus also assumes), from the cell's pressure. The strain energy is roughly what that swelling would take off the solution energy, and hasn't been taken off. A route's highest saddle includes the making of any vacancy, and so is its activation energy in equilibrium, along its easiest direction. Routes and sites that aren't listed aren't compared, and may be lower.", "known_errors": "These solution energies haven't been checked against measurements. In compounds, activation energies were on average 51% off the measured ones, and 9 of 10 were too high. That misses our mark for the values. In tests, a final mesh 1.6 times as dense moved 9 solution energies by 0.03 eV on average (0.9% of their size, and 0.06 eV at most). Cells of twice the size moved 15 solution energies by 0.05 eV on average (1.4% of their size, and 0.19 eV at most). VASP in our DFT code's place moved 9 solution energies by 0.01 eV on average (0.3% of their size, and 0.03 eV at most).", "host": {"name": "Ta₂C", "structure": "anti-CdI₂ type", "space_group": "P-3m1 (164)", "r²SCAN lattice constants, Å": [3.11, 3.11, 4.942], "r²SCAN bulk modulus, GPa": 270, "supercell": "108 sites, at least 11.85 Å from their images", "formation energy, eV per atom": {"r²SCAN": -0.73, "PBEsol": -0.67, "RPBE": -0.66, "optB86b-vdW": -0.66}, "r²SCAN mean Bader charges, e": {"Ta": 1.0, "C": -2.01}, "r²SCAN chemical potentials, in eV from the pure elements'": {"Ta-rich": {"Ta": 0.0, "C": -2.19}, "C-rich": {"Ta": -1.1, "C": 0.0}}}, "sites": {"on the Ta site": {"solution energy, eV": {"against pure Ta": {"r²SCAN": 7.76, "PBEsol": 7.62, "RPBE": 7.83, "optB86b-vdW": 7.37}, "Ta-rich": {"r²SCAN": 7.76, "PBEsol": 7.62, "RPBE": 7.83, "optB86b-vdW": 7.37}, "C-rich": {"r²SCAN": 6.67, "PBEsol": 6.62, "RPBE": 6.84, "optB86b-vdW": 6.38}}, "agreement": "r²SCAN, PBEsol, RPBE and optB86b-vdW put its value against pure Ta from 7.37 to 7.83 eV, a spread of 6% of r²SCAN's value.", "in r²SCAN": {"guest's nearest atoms' distances, Å": {"C": [2.53, 2.53, 2.53], "Ta": [2.84, 2.84, 2.84, 3.15, 3.15, 3.15, 3.15, 3.16, 3.16]}, "guest's Bader charge, e": 0.49, "guest's Bader volume, Å³": 12.9, "guest's moment, μB": 0.0, "relaxation volume, Å³": 7.3, "those distances in the perfect crystal, Å": {"C": [2.19, 2.19, 2.19]}, "guest's distance from the site, Å": 0.41, "largest move of a host atom, Å": 0.14, "strain energy of the fixed cell, eV": 0.03, "atoms around the guest (x y z from it, Å)": "C 1.62 -0.94 1.70; C -1.62 -0.94 1.70; C 0.00 1.88 1.70; Ta 1.66 0.96 -2.09; Ta 0.00 -1.92 -2.09; Ta -1.66 0.96 -2.09; Ta -1.55 2.71 0.43; Ta -3.12 -0.01 0.43; Ta 1.57 -2.70 0.43; Ta 3.13 -0.01 0.43; Ta -1.57 -2.70 0.43; Ta 1.55 2.71 0.43; Ta -1.53 0.88 2.88; Ta 0.00 -1.76 2.88; Ta 1.53 0.88 2.88"}}}, "compared": {"Ta-rich": {"each route's highest saddle over the guest on its lowest site, eV": {"by Ta vacancies": {"r²SCAN": 7.48, "PBEsol": 7.75, "RPBE": 7.1, "optB86b-vdW": 7.44}}}, "C-rich": {"each route's highest saddle over the guest on its lowest site, eV": {"by Ta vacancies": {"r²SCAN": 6.38, "PBEsol": 6.75, "RPBE": 6.11, "optB86b-vdW": 6.44}}}}, "run_times": ["r²SCAN relaxation of the perfect supercell, in our DFT code (108 atoms): 64 s on 16 vCPUs (AMD EPYC).", "r²SCAN single points at the full cutoff, on the fine mesh with a search for lower electronic states, and on the coarse mesh, in our DFT code (108 atoms): 641 s on 16 vCPUs (AMD EPYC).", "single points in PBEsol, RPBE, optB86b-vdW, in our DFT code (108 atoms): 114 s on 8 vCPUs (AMD EPYC).", "relaxations of a reference crystal or molecule in each functional, in our DFT code, 8 runs (1 to 8 atoms): 4 to 23 s each on 8 vCPUs (AMD EPYC).", "a search for single sites' forms with the learned potential PET-OMat-S 1.0, which only proposes structures (108 atoms): 50 s on 4 vCPUs (AMD EPYC).", "r²SCAN relaxations of one site, in our DFT code (108 atoms): 133 s on 8 vCPUs (AMD EPYC 9755).", "r²SCAN single points at the full cutoff, on the fine mesh with a search for lower electronic states, and on the coarse mesh, in our DFT code (108 atoms): 31 s on one H100.", "single points in PBEsol, RPBE, optB86b-vdW, in our DFT code (108 atoms): 11 s on one H100."]}